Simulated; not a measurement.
{"formula": "Ca2CdN2", "space_group": "I4/mmm", "property": "Bader charges", "method": {"name": "r²SCAN, with Bader's analysis of the density", "program": "our DFT code", "known_error": "In our tests on over 100 crystals, our DFT code's and VASP's mean charges of an element differed by 0.01 e in the median, and by about 0.3 e at most, in perchlorates, where our DFT code's match a calculation with all the electrons."}, "notes": ["A Bader charge is not an oxidation state: in a salt it's usually smaller, and in an alloy it also counts how the atoms share the space.", "Our own script averages the atoms' charges, and gives any maximum of the density on a bond between two like atoms of a non-metal or metalloid to those atoms."], "caution": "The crystal's structure or ground state is in some doubt; see the notes after the results.", "values": {"mean_charges_e": {"Ca": 1.46, "Cd": 0.46, "N": -1.69}, "mean_basin_volumes_Å3": {"Ca": 12.8, "Cd": 24.9, "N": 17.6}}, "structure": {"cell": {"a": 3.571, "c": 13.432}, "sites": [["Ca", "4e", 0, 0, 0.3305], ["Cd", "2a", 0, 0, 0], ["N", "4e", 0, 0, 0.1528]], "relaxed_in": "r²SCAN", "starting_structure": "a calculated one from the Materials Project"}, "ground_state": {"method": "r²SCAN", "program": "our DFT code", "energy_above_hull_meV_per_atom": 4, "magnetic_order": "none"}, "notes_on_the_results": {"notes": ["The remaining notes are on the crystal's structure and ground state.", "In r²SCAN, a gap as narrow as this crystal's is often half the real one, or less."]}, "run_times": {"this_property": ["Our DFT code, r²SCAN single point with Bader charges (5 atoms, 512 k-points): 8 s on 4 vCPUs (Intel Xeon)."]}}